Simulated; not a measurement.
{"formula": "Mg3VBr8", "space_group": "R-3m", "property": "orbital make-up of the electronic states", "method": {"name": "r²SCAN+U+rVV10 (U = 1 eV on V), with Löwdin's projections of the states", "program": "our DFT code", "known_error": "In our tests on eleven compounds of Cr to Ni, VASP's U, which acts on other orbitals than our DFT code's, gave the d states 1 to 9 points more of the valence edge, in one made the lowest empty state another band's, and moved the d states' centre up by up to 0.4 eV and the anion's p down by up to 0.6 in the five where those were compared, while another choice of orbitals often changes a share by 10 to 60% of itself."}, "notes": ["Our DFT code projects the states on free atoms' orbitals, made orthogonal by Löwdin's method, and our own script averages over energy, so counts and shares are approximate.", "A shell's centre is the mean energy of the middle 80% of its filled states, over all its element's atoms, and its marks are the means around their 10% and 90% points. Its count includes its share of the bonds, so a formally empty shell has one too.", "Energies are from the valence-band top, and states are counted down to −17 eV. A shell may have gaps between its marks, so its centre is a mean and needn't be a level. Weight in a distant band can pull a mark far out, and the centre too.", "The U lowers the filled states of the shell that it acts on and raises the empty ones, so these figures depend on its size.", "The shares of the highest filled and the lowest empty state are means over any states that are degenerate with them. Those within 0.3 eV can differ, since a flatter band nearby can outweigh that state.", "The rest of the states lies in shells that aren't named, such as most elements' outer s, or in no orbital, as between the atoms. Most metals' empty p shells aren't projected on, so their neighbours' counts and shares take in part of that weight.", "These states are calculated without spin–orbit coupling, which would split Br 4p.", "The remaining notes are on the crystal's structure and ground state.", "In our tests on five chlorides and bromides, the gap in r²SCAN with a U was up to 1.5 eV too narrow.", "r²SCAN+U+rVV10 can choose the wrong magnetic order, or give one to a crystal that really has none."], "structure": {"cell": {"a": 7.638, "c": 18.792}, "sites": [["Mg", "9d", 0.5, 0, 0.5], ["V", "3b", 0, 0, 0.5], ["Br", "6c", 0, 0, 0.2465], ["Br", "18h", 0.1658, 0.8342, 0.5796]], "relaxed_in": "r²SCAN+U+rVV10 (U = 1 eV on V)", "starting_structure": "a calculated one from the Alexandria database"}, "values": {"filled_shells": {"V 3d": {"electrons_per_atom": 3.7, "centre_eV": -0.71, "lower_mark_eV": -3.5, "upper_mark_eV": -0.1}, "Br 4p": {"electrons_per_atom": 5.6, "centre_eV": -2.95, "lower_mark_eV": -4.5, "upper_mark_eV": -1.9}}, "shares_within_0.3_eV_of_the_valence_band_top_percent": {"V 3d": 86, "Br 4p": 12, "the rest": 2}, "shares_within_0.3_eV_of_the_conduction_band_bottom_percent": {"V 3d": 80, "Br 4p": 14, "the rest": 5}, "shares_of_the_highest_filled_state_percent": {"V 3d": 85, "Br 4p": 14, "the rest": 1}, "shares_of_the_lowest_empty_state_percent": {"V 3d": 81, "Br 4p": 12, "the rest": 7}}, "ground_state": {"method": "r²SCAN+U+rVV10", "program": "our DFT code", "energy_above_hull_meV_per_atom": 0, "magnetic_order": "antiferromagnetic"}, "notes_on_the_results": {"notes": ["The remaining notes are on the crystal's structure and ground state.", "The spins lie 7.6 Å or more apart and hardly couple, so they would be paramagnetic at all but the lowest temperatures."]}, "run_times": {"this_property": ["Our DFT code, r²SCAN+U+rVV10 single point with density of states (24 atoms, 48 k-points, 320-point k-mesh for the density of states, spin-polarised): 97 s on 16 vCPUs (Intel Xeon)."]}}